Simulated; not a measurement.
{"formula": "Bi3InS6", "space_group": "R3m", "property": "infrared spectrum", "method": {"name": "r²SCAN+rVV10, from the harmonic vibrations at Γ and the Born charges, with the response to a field in r²SCAN", "program": "dft", "known_error": "In our tests of r²SCAN on 200 measured infrared and Raman lines of 41 crystals, half of the frequencies were within 1.6% and nine in ten within 7%, soft ones worst, but no intensity was compared with a measurement."}, "notes": ["By symmetry, the optical modes are 9A1 + 9E, seen in both Raman and infrared spectra.", "Only a few kinds of bond are examined in naming a mode's motion, so it may also stretch others.", "The lines are at their harmonic, transverse frequencies. Stability away from Γ wasn't calculated. Intensities are areas, averaged over directions and for a mole of the formula as it's written. A relative one has the largest as 100. Brackets give the direction of the field that is absorbed. Only the main shares of the kinetic energy are given.", "r²SCAN can greatly overstate the polar distortion of a salt of Pb or Bi, and the frequencies and the static permittivity may then be well off.", "The remaining notes are on the crystal's structure and ground state.", "The ground state's two gaps alone don't show whether spin–orbit coupling has inverted the bands.", "Without spin–orbit coupling, the gap in r²SCAN+rVV10 of a compound of Pb, Bi or Po can be far wider than the real one, as it is in PbTe and Bi₂Te₃.", "With spin–orbit coupling a gap in r²SCAN+rVV10 is usually too narrow, unless the bands are inverted, so it needn't be nearer the real one than the gap without."], "caution": "Some of these results are doubtful; see the notes after them.", "structure": {"cell": {"a": 3.96, "c": 55.661}, "sites": [["Bi", "3a", 0, 0, 0], ["Bi", "3a", 0, 0, 0.1031], ["Bi", "3a", 0, 0, 0.5041], ["In", "3a", 0, 0, 0.6022], ["S", "3a", 0, 0, 0.197], ["S", "3a", 0, 0, 0.2993], ["S", "3a", 0, 0, 0.41], ["S", "3a", 0, 0, 0.6927], ["S", "3a", 0, 0, 0.8034], ["S", "3a", 0, 0, 0.915]], "relaxed_in": "r²SCAN+rVV10", "starting_structure": "a calculated one, made by putting other elements into a structure from the Materials Project or the Crystallography Open Database and relaxing it with the learned potential PET-OMat"}, "values": {"infrared_active_lines": 18, "strongest_line_cm-1": 101, "its_intensity_km_per_mol": 3039, "total_intensity_km_per_mol": 7018, "highest_polar_longitudinal_frequency_cm-1": 279, "lines": [{"frequency_cm-1": 17, "symmetry": "E (⊥ c)", "relative_intensity": 0, "raman_active": true, "kinetic_energy": "Bi 70%, S 17%"}, {"frequency_cm-1": 29, "symmetry": "A1 (∥ c)", "relative_intensity": 0, "raman_active": true, "kinetic_energy": "Bi 66%, S 20%"}, {"frequency_cm-1": 41, "symmetry": "E (⊥ c)", "relative_intensity": 0, "raman_active": true, "kinetic_energy": "Bi 58%, In 29%"}, {"frequency_cm-1": 43, "symmetry": "E (⊥ c)", "relative_intensity": 0, "raman_active": true, "kinetic_energy": "Bi 64%, In 25%"}, {"frequency_cm-1": 82, "symmetry": "A1 (∥ c)", "relative_intensity": 0, "raman_active": true, "kinetic_energy": "Bi 82%"}, {"frequency_cm-1": 93, "symmetry": "A1 (∥ c)", "relative_intensity": 0, "raman_active": true, "kinetic_energy": "In 43%, Bi 37%, S 20%"}, {"frequency_cm-1": 101, "symmetry": "E (⊥ c)", "relative_intensity": 100, "raman_active": true, "kinetic_energy": "S 84%", "motion": "stretches Bi–S"}, {"frequency_cm-1": 122, "symmetry": "E (⊥ c)", "relative_intensity": 84, "raman_active": true, "kinetic_energy": "S 85%", "motion": "stretches Bi–S"}, {"frequency_cm-1": 207, "symmetry": "E (⊥ c)", "relative_intensity": 0, "raman_active": true, "kinetic_energy": "S 93%", "motion": "stretches Bi–S"}, {"frequency_cm-1": 220, "symmetry": "E (⊥ c)", "relative_intensity": 9, "raman_active": true, "kinetic_energy": "S 97%", "motion": "stretches Bi–S"}, {"frequency_cm-1": 223, "symmetry": "E (⊥ c)", "relative_intensity": 2, "raman_active": true, "kinetic_energy": "S 98%", "motion": "stretches Bi–S"}, {"frequency_cm-1": 233, "symmetry": "A1 (∥ c)", "relative_intensity": 21, "raman_active": true, "kinetic_energy": "S 80%", "motion": "stretches Bi–S"}, {"frequency_cm-1": 242, "symmetry": "E (⊥ c)", "relative_intensity": 14, "raman_active": true, "kinetic_energy": "S 82%, In 18%", "motion": "stretches In–S"}, {"frequency_cm-1": 263, "symmetry": "A1 (∥ c)", "relative_intensity": 0, "raman_active": true, "kinetic_energy": "S 97%", "motion": "stretches Bi–S"}, {"frequency_cm-1": 266, "symmetry": "A1 (∥ c)", "relative_intensity": 0, "raman_active": true, "kinetic_energy": "S 96%", "motion": "stretches Bi–S"}, {"frequency_cm-1": 271, "symmetry": "A1 (∥ c)", "relative_intensity": 0, "raman_active": true, "kinetic_energy": "S 83%"}, {"frequency_cm-1": 275, "symmetry": "A1 (∥ c)", "relative_intensity": 0, "raman_active": true, "kinetic_energy": "S 84%", "motion": "stretches Bi–S"}, {"frequency_cm-1": 277, "symmetry": "A1 (∥ c)", "relative_intensity": 0, "raman_active": true, "kinetic_energy": "S 86%", "motion": "stretches Bi–S"}]}, "ground_state": {"method": "r²SCAN+rVV10", "program": "dft", "energy_above_hull_meV_per_atom": 42, "magnetic_order": "none"}, "notes_on_the_results": {"notes": ["The second strongest line, at 122 cm⁻¹, is 84% as strong as the strongest, so a small error could make them change places.", "The Born charges, as means over directions and each element's atoms, are 4.65 for Bi, 3.84 for In and −2.97 for S. A line's dipole needn't follow from the mean Born charges, since their principal values run from 1.97 to 6.03 for Bi, from 2.74 to 4.39 for In and from −4.22 to −0.85 for S.", "The lowest vibration at Γ, at 17 cm⁻¹, is too near zero to tell whether the crystal would distort.", "Spin–orbit coupling more than halves the gap in r²SCAN+rVV10, so these values, which leave it out, may be far off.", "The remaining notes are on the crystal's structure and ground state.", "The crystal's relaxation moved far from the starting structure."]}, "run_times": {"this_property": ["r²SCAN+rVV10 finite-difference Γ-point phonons with their ground state (10 atoms, 121 k-points): 2.0 min on 16 vCPUs (AMD EPYC).", "r²SCAN DFPT permittivity and Born charges with their ground state (10 atoms, 121 k-points, further k-points of its own for the field's response): 49 s on 16 vCPUs (AMD EPYC).", "Together these used 46 vCPU-minutes."]}}